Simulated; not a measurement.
{"material": "amorphous Mg₀.₈Ti₀.₂O₁.₀₃N₀.₁₁ on InP", "family": "amorphous insulators on silicon, germanium and other cubic channels", "design": {"channel": "InP", "host": "Mg", "guest": "Ti", "share": 0.2, "nitrogen": 0.1}, "what": "one periodic stack of amorphous Mg₀.₈Ti₀.₂O₁.₀₃N₀.₁₁ and InP(001), with two interfaces", "formula": "In48Mg64Ti16N10O93P40", "method": "A stack is periodic, with two abrupt interfaces on InP(001), and has no native oxide, interlayer, hydrogen or fixed charge. Both of the channel's faces end in In. The insulator has just enough extra anions to take the electrons of the faces' cut bonds. The insulator was melted and quenched between the faces by the learned potential PET-MAD, with every mass set to 25 u, under restraints that keep the channel whole, its back bonds free of anions, the anions apart and the film unpolarised. Then r²SCAN relaxed it for up to about eight steps at one k-point, with the channel's inner planes held, and lined up the two sides by the potentials at their atoms. The insulator's edges are medians over 6 cells of the glass alone, which PET-MAD quenched and r²SCAN relaxed. They are from PBE0 with 1/ε∞ of exact exchange, in one snapshot of PET-MAD's zero-point and 300 K vibrations. The channel's edges are HSE06's at r²SCAN's lattice, with the valence edge raised as spin–orbit coupling raises r²SCAN's. The code is our DFT code, but for the channel's lattice and spin–orbit shift and the glass's ε∞, which are VASP's.", "check_against_measurements": {"summary": "This method failed its check, against internal photoemission from one group on 12 channels and photoemission from seven groups on silicon. Between channels, a change in the insulator's conduction edge over the channel's valence edge was 0.68 eV off (root mean square), where 0.5 was allowed and predicting no change gives 0.70. A change of insulator was 0.69 eV off for electrons, against 0.64, and 0.87 for holes, against 0.92. Without silica, both were about twice as far off as predicting no change. Against internal photoemission, the conduction edges of insulators other than silica lay 0.5 eV too low on silicon, on average, and 0.5 eV too high on germanium. Barriers for holes were 0.7 eV too high on average, and Al₂O₃'s and HfO₂'s on silicon 0.9 to 2.3 eV too high. Nine of the alloy channels weren't compared, SiGe among them. The channel's gap, which the barrier for electrons subtracts, is unchecked, as are the density, the permittivity and the bonds.", "properties": {}}, "caveats": ["The potential feels no long-range field, and it sets where the ions near the interface end up, and so the interface's dipole. Melting eight pairs again in r²SCAN moved their mean barriers by up to 0.7 eV, and the standard errors leave that out.", "A stack has a gap if r²SCAN gives it over 0.3 eV at its one k-point. The others are averaged in, and the mean is unsound if they are the majority.", "By our own rule, a cell is partly crystallised if its cations' strongest Bragg peak is over half a perfect crystal's. Glassy ones have 0.15 to 0.4 of it, and some lie between.", "The hybrid's gaps of these glasses can miss those of real films by about 2 eV either way. Silica's is 9.9 eV against a measured 8.9 (Afanas'ev and Stesmans, 2000)."], "this_stack": {"electron_barrier_ev": 2.205, "hole_barrier_ev": 1.773, "r2scan_gap_at_one_k_point_ev": 1.425}, "mean_of_all_stacks": {"electron_barrier_ev": 2.229, "hole_barrier_ev": 1.75, "percent_with_a_gap": 100.0}, "partly_crystallised": false, "strongest_bragg_peak_of_the_cations": 0.226, "mean_atom_of_the_channel_faces": {"bonds_to_insulator_anions": 2.0, "bonds_to_insulator_cations": 0.438, "bonds_along_the_face": 0.0, "share_with_under_four_bonds": 0.062}, "largest_force_left_ev_angstrom": 0.065, "quench_ps": 14.4, "structure_from_learned_potential": {"lattice_angstrom": [[11.81, 0.0, 0.0], [0.0, 11.81, 0.0], [0.0, 0.0, 32.944]], "sites_fractional": [["In", 0.004, 0.0219, 0.4518], ["In", 0.3023, 0.2735, 0.4498], ["In", 0.012, 0.4761, 0.4431], ["In", 0.2121, 0.7141, 0.4558], ["In", 0.5415, 0.0292, 0.4544], ["In", 0.7612, 0.2665, 0.4367], ["In", 0.4993, 0.4913, 0.463], ["In", 0.761, 0.7521, 0.4453], ["P", 0.1452, 0.3578, 0.4015], ["P", 0.3937, 0.121, 0.4061], ["P", 0.1243, 0.8769, 0.4099], ["P", 0.3786, 0.6274, 0.412], ["P", 0.618, 0.3935, 0.4039], ["P", 0.8809, 0.122, 0.4003], ["P", 0.6283, 0.8771, 0.4062], ["P", 0.8842, 0.6223, 0.4037], ["In", 0.0064, 0.2508, 0.3574], ["In", 0.2531, 0.0012, 0.3617], ["In", 0.0043, 0.7569, 0.3593], ["In", 0.2584, 0.5048, 0.361], ["In", 0.5045, 0.255, 0.359], ["In", 0.7502, 0.998, 0.3578], ["In", 0.4957, 0.7471, 0.3615], ["In", 0.7505, 0.5048, 0.3583], ["P", 0.125, 0.125, 0.3137], ["P", 0.375, 0.375, 0.3137], ["P", 0.125, 0.625, 0.3137], ["P", 0.375, 0.875, 0.3137], ["P", 0.625, 0.125, 0.3137], ["P", 0.875, 0.375, 0.3137], ["P", 0.625, 0.625, 0.3137], ["P", 0.875, 0.875, 0.3137], ["In", 0.0, 0.0, 0.2689], ["In", 0.25, 0.25, 0.2689], ["In", 0.0, 0.5, 0.2689], ["In", 0.25, 0.75, 0.2689], ["In", 0.5, 0.0, 0.2689], ["In", 0.75, 0.25, 0.2689], ["In", 0.5, 0.5, 0.2689], ["In", 0.75, 0.75, 0.2689], ["P", 0.125, 0.375, 0.224], ["P", 0.375, 0.125, 0.224], ["P", 0.125, 0.875, 0.224], ["P", 0.375, 0.625, 0.224], ["P", 0.625, 0.375, 0.224], ["P", 0.875, 0.125, 0.224], ["P", 0.625, 0.875, 0.224], ["P", 0.875, 0.625, 0.224], ["In", 0.0, 0.25, 0.1792], ["In", 0.25, 0.0, 0.1792], ["In", 0.0, 0.75, 0.1792], ["In", 0.25, 0.5, 0.1792], ["In", 0.5, 0.25, 0.1792], ["In", 0.75, 0.0, 0.1792], ["In", 0.5, 0.75, 0.1792], ["In", 0.75, 0.5, 0.1792], ["P", 0.125, 0.125, 0.1344], ["P", 0.375, 0.375, 0.1344], ["P", 0.125, 0.625, 0.1344], ["P", 0.375, 0.875, 0.1344], ["P", 0.625, 0.125, 0.1344], ["P", 0.875, 0.375, 0.1344], ["P", 0.625, 0.625, 0.1344], ["P", 0.875, 0.875, 0.1344], ["In", 0.0021, 0.9988, 0.0918], ["In", 0.2508, 0.2581, 0.0878], ["In", 0.9952, 0.5054, 0.0887], ["In", 0.2509, 0.7455, 0.0896], ["In", 0.4981, 0.0056, 0.0909], ["In", 0.7461, 0.2556, 0.0904], ["In", 0.4925, 0.5017, 0.0854], ["In", 0.7466, 0.7518, 0.0919], ["P", 0.1235, 0.3869, 0.041], ["P", 0.3924, 0.1425, 0.0442], ["P", 0.1303, 0.879, 0.0474], ["P", 0.3547, 0.6208, 0.0379], ["P", 0.6276, 0.374, 0.0402], ["P", 0.8783, 0.1294, 0.0492], ["P", 0.622, 0.8765, 0.049], ["P", 0.8696, 0.6375, 0.0462], ["In", 0.0281, 0.2244, 0.006], ["In", 0.2723, 0.9988, 0.0084], ["In", 0.9822, 0.7822, 0.0044], ["In", 0.1838, 0.5404, 0.9882], ["In", 0.5384, 0.2263, 0.992], ["In", 0.7521, 0.0022, 0.0091], ["In", 0.4877, 0.7626, 0.0042], ["In", 0.7535, 0.5069, 0.9998], ["O", 0.5646, 0.2454, 0.7707], ["O", 0.8408, 0.6174, 0.8171], ["Mg", 0.6154, 0.0985, 0.7402], ["O", 0.1522, 0.1093, 0.9849], ["Mg", 0.3019, 0.7359, 0.6666], ["O", 0.3275, 0.0748, 0.9155], ["Mg", 0.1144, 0.0035, 0.6958], ["O", 0.9755, 0.2026, 0.9467], ["Mg", 0.4146, 0.1938, 0.79], ["Mg", 0.0743, 0.3682, 0.5837], ["Mg", 0.6783, 0.4912, 0.6204], ["O", 0.6812, 0.3913, 0.7225], ["Mg", 0.5831, 0.8146, 0.8695], ["N", 0.596, 0.5311, 0.5168], ["Mg", 0.4462, 0.688, 0.7701], ["O", 0.7977, 0.5727, 0.7341], ["O", 0.1915, 0.325, 0.5423], ["O", 0.889, 0.3313, 0.7041], ["Mg", 0.856, 0.8299, 0.698], ["O", 0.7476, 0.6076, 0.5848], ["Mg", 0.6598, 0.164, 0.5259], ["Mg", 0.5497, 0.9714, 0.9385], ["O", 0.1703, 0.4193, 0.711], ["Mg", 0.7215, 0.7373, 0.6255], ["O", 0.292, 0.574, 0.644], ["Mg", 0.2402, 0.2776, 0.7373], ["N", 0.7829, 0.0822, 0.5554], ["Mg", 0.9492, 0.0401, 0.9355], ["O", 0.583, 0.0047, 0.604], ["Mg", 0.4791, 0.5838, 0.5661], ["Mg", 0.9925, 0.8847, 0.7793], ["O", 0.9519, 0.93, 0.5064], ["O", 0.9873, 0.869, 0.8416], ["O", 0.4497, 0.8196, 0.6694], ["Mg", 0.3589, 0.7551, 0.8378], ["Ti", 0.7597, 0.0078, 0.6004], ["O", 0.6325, 0.8281, 0.9308], ["O", 0.1379, 0.9308, 0.75], ["O", 0.3405, 0.8138, 0.7815], ["Mg", 0.2026, 0.6261, 0.5972], ["Mg", 0.4561, 0.0579, 0.5608], ["O", 0.6399, 0.4196, 0.8528], ["O", 0.6775, 0.4896, 0.9364], ["Mg", 0.6325, 0.5742, 0.7155], ["Mg", 0.8599, 0.9888, 0.841], ["Ti", 0.6575, 0.6631, 0.9306], ["Mg", 0.6174, 0.996, 0.8179], ["O", 0.5364, 0.9745, 0.5137], ["O", 0.7312, 0.3131, 0.5438], ["Mg", 0.809, 0.2446, 0.5915], ["O", 0.9432, 0.5013, 0.645], ["N", 0.7545, 0.7537, 0.5085], ["Mg", 0.4871, 0.8674, 0.6133], ["O", 0.2364, 0.0464, 0.6577], ["N", 0.3357, 0.263, 0.6722], ["Mg", 0.1091, 0.6381, 0.8339], ["Mg", 0.102, 0.8853, 0.532], ["O", 0.5171, 0.028, 0.6978], ["Mg", 0.8807, 0.7355, 0.8579], ["Mg", 0.9231, 0.5918, 0.5933], ["Mg", 0.3591, 0.2478, 0.9035], ["Ti", 0.8719, 0.596, 0.676], ["Mg", 0.5467, 0.5751, 0.8335], ["O", 0.76, 0.3569, 0.6333], ["Ti", 0.3236, 0.9173, 0.9234], ["O", 0.8792, 0.5274, 0.5275], ["O", 0.6201, 0.6496, 0.9852], ["Mg", 0.2434, 0.4873, 0.5176], ["Mg", 0.5949, 0.097, 0.6513], ["O", 0.215, 0.012, 0.8327], ["O", 0.8909, 0.359, 0.464], ["O", 0.0524, 0.1553, 0.7109], ["Mg", 0.2302, 0.9601, 0.6058], ["Ti", 0.8312, 0.4104, 0.7463], ["N", 0.2668, 0.6372, 0.7217], ["Mg", 0.4726, 0.3546, 0.6489], ["O", 0.4665, 0.4699, 0.6976], ["O", 0.0708, 0.0319, 0.8956], ["O", 0.81, 0.6963, 0.9155], ["O", 0.9798, 0.6649, 0.7092], ["Mg", 0.0254, 0.6092, 0.5243], ["Mg", 0.6741, 0.2836, 0.8145], ["Ti", 0.1699, 0.1657, 0.5329], ["O", 0.5568, 0.5089, 0.7734], ["N", 0.3738, 0.3916, 0.4907], ["O", 0.5777, 0.7262, 0.7336], ["Ti", 0.5726, 0.8648, 0.7057], ["Mg", 0.7066, 0.1153, 0.8885], ["O", 0.9805, 0.7454, 0.5563], ["O", 0.0134, 0.6539, 0.8814], ["O", 0.7381, 0.8625, 0.8402], ["O", 0.1259, 0.0292, 0.5631], ["O", 0.7695, 0.1486, 0.7262], ["O", 0.5649, 0.643, 0.8895], ["O", 0.1993, 0.7655, 0.8557], ["O", 0.2978, 0.1214, 0.7501], ["Mg", 0.3148, 0.9756, 0.7818], ["Mg", 0.3545, 0.7824, 0.5458], ["O", 0.5715, 0.0237, 0.8816], ["Mg", 0.4164, 0.0491, 0.8597], ["Mg", 0.6855, 0.7933, 0.7846], ["Ti", 0.5209, 0.3871, 0.745], ["O", 0.1505, 0.4753, 0.8301], ["Mg", 0.2014, 0.7737, 0.7563], ["O", 0.3683, 0.3586, 0.7665], ["Mg", 0.1015, 0.5644, 0.7308], ["Mg", 0.0057, 0.8408, 0.6297], ["O", 0.3654, 0.9221, 0.5791], ["O", 0.5148, 0.2165, 0.5488], ["O", 0.7343, 0.8486, 0.5804], ["O", 0.8818, 0.9115, 0.974], ["Mg", 0.8957, 0.0905, 0.6903], ["Mg", 0.6145, 0.8432, 0.5375], ["O", 0.8527, 0.797, 0.7587], ["Mg", 0.145, 0.1496, 0.9277], ["O", 0.5276, 0.4477, 0.6006], ["O", 0.1756, 0.7969, 0.6254], ["Mg", 0.0329, 0.3772, 0.803], ["O", 0.7298, 0.1234, 0.826], ["O", 0.412, 0.8641, 0.8819], ["O", 0.291, 0.1515, 0.5016], ["O", 0.3172, 0.611, 0.5536], ["O", 0.5135, 0.7473, 0.5711], ["Mg", 0.0451, 0.3175, 0.6848], ["O", 0.8264, 0.0105, 0.9001], ["O", 0.6976, 0.8529, 0.6737], ["N", 0.1261, 0.5708, 0.4794], ["O", 0.1943, 0.2758, 0.8954], ["Ti", 0.3028, 0.5073, 0.6932], ["N", 0.7765, 0.1289, 0.6435], ["N", 0.8364, 0.3376, 0.7968], ["O", 0.6585, 0.1546, 0.4678], ["O", 0.9586, 0.2624, 0.5634], ["Ti", 0.243, 0.1999, 0.6346], ["Mg", 0.9403, 0.5739, 0.9262], ["Mg", 0.8874, 0.3301, 0.9264], ["Mg", 0.2059, 0.1892, 0.8421], ["O", 0.9789, 0.4898, 0.7626], ["O", 0.3822, 0.5939, 0.8203], ["O", 0.9224, 0.9403, 0.5905], ["O", 0.9473, 0.0443, 0.7909], ["Mg", 0.3664, 0.0986, 0.6962], ["O", 0.4982, 0.3009, 0.933], ["Mg", 0.956, 0.0858, 0.5498], ["Ti", 0.1255, 0.9143, 0.864], ["Mg", 0.7914, 0.8654, 0.9243], ["O", 0.4618, 0.0359, 0.8033], ["O", 0.5826, 0.2487, 0.6733], ["Mg", 0.3647, 0.273, 0.5382], ["Ti", 0.7388, 0.2676, 0.6773], ["O", 0.734, 0.2709, 0.9091], ["O", 0.7076, 0.6012, 0.6633], ["O", 0.9482, 0.4243, 0.8827], ["O", 0.1331, 0.2493, 0.7928], ["Ti", 0.9099, 0.6482, 0.7673], ["Ti", 0.7363, 0.5978, 0.529], ["Mg", 0.1239, 0.4274, 0.8875], ["Ti", 0.8669, 0.8466, 0.5449], ["O", 0.0592, 0.6637, 0.9676], ["Mg", 0.8414, 0.1631, 0.7798], ["O", 0.1148, 0.2867, 0.6327], ["O", 0.0775, 0.5367, 0.5754], ["Ti", 0.6243, 0.3752, 0.907], ["Mg", 0.3016, 0.4609, 0.8075], ["O", 0.3729, 0.2154, 0.8466], ["O", 0.8912, 0.4548, 0.9662], ["O", 0.3058, 0.1679, 0.5843], ["O", 0.1816, 0.8606, 0.9234], ["Mg", 0.8276, 0.461, 0.8427], ["Mg", 0.1464, 0.6954, 0.9138], ["Mg", 0.5823, 0.3711, 0.5491], ["N", 0.402, 0.9006, 0.9728], ["O", 0.1992, 0.5318, 0.9267], ["Mg", 0.0935, 0.1022, 0.7682], ["O", 0.0537, 0.1359, 0.4969], ["O", 0.9679, 0.938, 0.6797], ["O", 0.2278, 0.8097, 0.5088], ["O", 0.6368, 0.9361, 0.7568], ["O", 0.8857, 0.726, 0.6418], ["Mg", 0.8759, 0.3565, 0.522], ["O", 0.0624, 0.7, 0.7807], ["O", 0.5509, 0.7408, 0.8166], ["O", 0.633, 0.0863, 0.9711]]}, "structure_after_r2scan": {"lattice_angstrom": [[11.81, 0.0, 0.0], [0.0, 11.81, 0.0], [0.0, 0.0, 32.944]], "sites_fractional": [["In", 0.9975, 0.0145, 0.4511], ["In", 0.2929, 0.2691, 0.449], ["In", 0.0028, 0.4715, 0.4423], ["In", 0.2028, 0.7084, 0.4547], ["In", 0.5315, 0.0227, 0.4527], ["In", 0.7541, 0.2584, 0.4357], ["In", 0.4906, 0.4863, 0.4616], ["In", 0.7555, 0.748, 0.4448], ["P", 0.1399, 0.356, 0.4009], ["P", 0.3869, 0.1189, 0.405], ["P", 0.121, 0.8738, 0.4091], ["P", 0.374, 0.6255, 0.4119], ["P", 0.6138, 0.3895, 0.4035], ["P", 0.8771, 0.117, 0.3994], ["P", 0.6242, 0.8734, 0.4051], ["P", 0.8797, 0.6196, 0.4031], ["In", 0.0025, 0.2472, 0.3575], ["In", 0.2492, 0.9979, 0.3615], ["In", 0.0013, 0.7542, 0.3593], ["In", 0.2555, 0.5023, 0.3613], ["In", 0.5012, 0.2514, 0.3591], ["In", 0.7466, 0.9944, 0.3576], ["In", 0.4929, 0.7441, 0.3613], ["In", 0.7472, 0.5014, 0.3584], ["P", 0.125, 0.125, 0.3137], ["P", 0.375, 0.375, 0.3137], ["P", 0.125, 0.625, 0.3137], ["P", 0.375, 0.875, 0.3137], ["P", 0.625, 0.125, 0.3137], ["P", 0.875, 0.375, 0.3137], ["P", 0.625, 0.625, 0.3137], ["P", 0.875, 0.875, 0.3137], ["In", 0.0, 0.0, 0.2689], ["In", 0.25, 0.25, 0.2689], ["In", 0.0, 0.5, 0.2689], ["In", 0.25, 0.75, 0.2689], ["In", 0.5, 0.0, 0.2689], ["In", 0.75, 0.25, 0.2689], ["In", 0.5, 0.5, 0.2689], ["In", 0.75, 0.75, 0.2689], ["P", 0.125, 0.375, 0.224], ["P", 0.375, 0.125, 0.224], ["P", 0.125, 0.875, 0.224], ["P", 0.375, 0.625, 0.224], ["P", 0.625, 0.375, 0.224], ["P", 0.875, 0.125, 0.224], ["P", 0.625, 0.875, 0.224], ["P", 0.875, 0.625, 0.224], ["In", 0.0, 0.25, 0.1792], ["In", 0.25, 0.0, 0.1792], ["In", 0.0, 0.75, 0.1792], ["In", 0.25, 0.5, 0.1792], ["In", 0.5, 0.25, 0.1792], ["In", 0.75, 0.0, 0.1792], ["In", 0.5, 0.75, 0.1792], ["In", 0.75, 0.5, 0.1792], ["P", 0.125, 0.125, 0.1344], ["P", 0.375, 0.375, 0.1344], ["P", 0.125, 0.625, 0.1344], ["P", 0.375, 0.875, 0.1344], ["P", 0.625, 0.125, 0.1344], ["P", 0.875, 0.375, 0.1344], ["P", 0.625, 0.625, 0.1344], ["P", 0.875, 0.875, 0.1344], ["In", 0.0019, 0.9984, 0.0913], ["In", 0.251, 0.2572, 0.0872], ["In", 0.9954, 0.5045, 0.088], ["In", 0.2502, 0.7454, 0.0888], ["In", 0.4987, 0.0045, 0.0905], ["In", 0.7456, 0.2553, 0.0899], ["In", 0.4912, 0.5014, 0.0846], ["In", 0.7471, 0.7509, 0.0916], ["P", 0.1216, 0.3832, 0.0398], ["P", 0.3912, 0.1394, 0.0434], ["P", 0.1282, 0.8781, 0.0459], ["P", 0.3513, 0.6183, 0.0365], ["P", 0.6236, 0.37, 0.0393], ["P", 0.876, 0.127, 0.0481], ["P", 0.6191, 0.8722, 0.0479], ["P", 0.8675, 0.635, 0.045], ["In", 0.0262, 0.2198, 0.0043], ["In", 0.2716, 0.9968, 0.0067], ["In", 0.9805, 0.7783, 0.003], ["In", 0.1784, 0.5349, 0.9864], ["In", 0.5352, 0.2213, 0.9907], ["In", 0.7491, 0.9988, 0.0085], ["In", 0.4847, 0.7599, 0.0024], ["In", 0.7499, 0.5026, 0.9992], ["O", 0.5529, 0.2373, 0.7687], ["O", 0.8323, 0.6061, 0.8165], ["Mg", 0.603, 0.0893, 0.7383], ["O", 0.1543, 0.1102, 0.9832], ["Mg", 0.2903, 0.7249, 0.6652], ["O", 0.3143, 0.0676, 0.9123], ["Mg", 0.1016, 0.9937, 0.6945], ["O", 0.968, 0.1936, 0.9456], ["Mg", 0.4029, 0.1854, 0.788], ["Mg", 0.062, 0.3597, 0.5822], ["Mg", 0.6673, 0.4828, 0.6188], ["O", 0.6688, 0.3839, 0.7205], ["Mg", 0.5725, 0.8022, 0.8679], ["N", 0.5862, 0.525, 0.5154], ["Mg", 0.433, 0.6752, 0.7678], ["O", 0.7847, 0.5633, 0.733], ["O", 0.1804, 0.3185, 0.5403], ["O", 0.8759, 0.3218, 0.7016], ["Mg", 0.8437, 0.8198, 0.697], ["O", 0.7397, 0.5976, 0.5831], ["Mg", 0.6476, 0.1512, 0.5239], ["Mg", 0.5448, 0.9665, 0.9379], ["O", 0.1579, 0.4098, 0.7093], ["Mg", 0.7102, 0.7285, 0.6245], ["O", 0.279, 0.5621, 0.6429], ["Mg", 0.2265, 0.2663, 0.7359], ["N", 0.773, 0.0678, 0.5524], ["Mg", 0.9375, 0.0332, 0.9335], ["O", 0.5725, 0.9964, 0.6019], ["Mg", 0.4681, 0.5756, 0.5646], ["Mg", 0.9803, 0.8734, 0.7777], ["O", 0.9426, 0.9191, 0.5038], ["O", 0.974, 0.8587, 0.8403], ["O", 0.4364, 0.8101, 0.6677], ["Mg", 0.3496, 0.7472, 0.8354], ["Ti", 0.7491, 0.9993, 0.5985], ["O", 0.6226, 0.8195, 0.9291], ["O", 0.1248, 0.9198, 0.7481], ["O", 0.3307, 0.805, 0.7789], ["Mg", 0.1906, 0.6154, 0.596], ["Mg", 0.4431, 0.0504, 0.5592], ["O", 0.6279, 0.4078, 0.8516], ["O", 0.6749, 0.4823, 0.9349], ["Mg", 0.6212, 0.5649, 0.7143], ["Mg", 0.846, 0.9776, 0.8389], ["Ti", 0.6499, 0.6535, 0.9292], ["Mg", 0.6068, 0.9881, 0.817], ["O", 0.5277, 0.97, 0.5122], ["O", 0.7207, 0.3014, 0.5403], ["Mg", 0.7968, 0.2361, 0.5891], ["O", 0.9317, 0.4944, 0.6437], ["N", 0.7415, 0.7493, 0.5076], ["Mg", 0.4754, 0.86, 0.6123], ["O", 0.2229, 0.0354, 0.6559], ["N", 0.324, 0.2513, 0.669], ["Mg", 0.1007, 0.6288, 0.832], ["Mg", 0.0902, 0.8755, 0.5309], ["O", 0.5056, 0.0191, 0.6952], ["Mg", 0.8741, 0.723, 0.8573], ["Mg", 0.9151, 0.5924, 0.5938], ["Mg", 0.3476, 0.243, 0.9019], ["Ti", 0.8594, 0.5867, 0.675], ["Mg", 0.5315, 0.5645, 0.8323], ["O", 0.7484, 0.3482, 0.6306], ["Ti", 0.3163, 0.9104, 0.921], ["O", 0.8651, 0.5214, 0.5209], ["O", 0.6135, 0.642, 0.9838], ["Mg", 0.2337, 0.4808, 0.5157], ["Mg", 0.5853, 0.088, 0.6495], ["O", 0.1967, 0.0055, 0.8289], ["O", 0.8873, 0.3477, 0.4617], ["O", 0.0417, 0.1458, 0.7097], ["Mg", 0.2173, 0.9483, 0.6044], ["Ti", 0.8189, 0.4008, 0.7444], ["N", 0.2552, 0.6281, 0.7204], ["Mg", 0.4604, 0.3461, 0.6471], ["O", 0.4541, 0.4594, 0.6956], ["O", 0.0602, 0.0218, 0.8944], ["O", 0.8021, 0.6883, 0.914], ["O", 0.966, 0.6581, 0.7077], ["Mg", 0.0123, 0.6013, 0.5228], ["Mg", 0.6626, 0.2748, 0.8127], ["Ti", 0.1622, 0.1578, 0.532], ["O", 0.5426, 0.5013, 0.7717], ["N", 0.3654, 0.3867, 0.4894], ["O", 0.5648, 0.7157, 0.7317], ["Ti", 0.5601, 0.8551, 0.7045], ["Mg", 0.6985, 0.1091, 0.8871], ["O", 0.9678, 0.7376, 0.5546], ["O", 0.0072, 0.644, 0.8802], ["O", 0.7196, 0.8574, 0.8371], ["O", 0.1153, 0.0193, 0.5617], ["O", 0.7571, 0.1387, 0.7243], ["O", 0.557, 0.6325, 0.888], ["O", 0.1886, 0.7604, 0.8523], ["O", 0.2887, 0.111, 0.7479], ["Mg", 0.3055, 0.9666, 0.7806], ["Mg", 0.3425, 0.7738, 0.5452], ["O", 0.5606, 0.0234, 0.8818], ["Mg", 0.4097, 0.0472, 0.8589], ["Mg", 0.6695, 0.7839, 0.7828], ["Ti", 0.5085, 0.3788, 0.7434], ["O", 0.1367, 0.4647, 0.8276], ["Mg", 0.1903, 0.7646, 0.755], ["O", 0.3555, 0.3492, 0.7638], ["Mg", 0.0891, 0.5572, 0.7292], ["Mg", 0.9933, 0.8328, 0.6287], ["O", 0.354, 0.9142, 0.5779], ["O", 0.5035, 0.2081, 0.5469], ["O", 0.7237, 0.8397, 0.5797], ["O", 0.8758, 0.9057, 0.9723], ["Mg", 0.8832, 0.0815, 0.6887], ["Mg", 0.6036, 0.8383, 0.5368], ["O", 0.839, 0.7862, 0.7575], ["Mg", 0.1373, 0.1396, 0.9257], ["O", 0.5169, 0.4391, 0.5984], ["O", 0.1632, 0.7855, 0.6231], ["Mg", 0.0217, 0.3676, 0.7995], ["O", 0.7188, 0.1157, 0.8244], ["O", 0.4025, 0.8579, 0.8791], ["O", 0.281, 0.1462, 0.4994], ["O", 0.3059, 0.6029, 0.5523], ["O", 0.5022, 0.7398, 0.5697], ["Mg", 0.0335, 0.3069, 0.6836], ["O", 0.8151, 0.0001, 0.8981], ["O", 0.6853, 0.8426, 0.6723], ["N", 0.117, 0.5659, 0.4784], ["O", 0.182, 0.2681, 0.8932], ["Ti", 0.2901, 0.4976, 0.6925], ["N", 0.7657, 0.1209, 0.641], ["N", 0.8256, 0.3287, 0.7948], ["O", 0.6492, 0.1467, 0.4655], ["O", 0.9465, 0.2549, 0.5614], ["Ti", 0.2292, 0.1887, 0.6327], ["Mg", 0.9334, 0.5645, 0.9253], ["Mg", 0.8783, 0.3225, 0.9269], ["Mg", 0.1944, 0.1818, 0.8403], ["O", 0.9663, 0.4799, 0.7592], ["O", 0.3666, 0.5829, 0.8191], ["O", 0.9124, 0.9319, 0.589], ["O", 0.9344, 0.0331, 0.789], ["Mg", 0.3547, 0.0885, 0.6939], ["O", 0.4893, 0.2942, 0.9314], ["Mg", 0.9471, 0.0792, 0.5484], ["Ti", 0.1136, 0.9061, 0.8617], ["Mg", 0.7822, 0.8567, 0.9242], ["O", 0.4509, 0.0286, 0.8025], ["O", 0.572, 0.2406, 0.6707], ["Mg", 0.3547, 0.2677, 0.537], ["Ti", 0.7278, 0.2601, 0.6748], ["O", 0.7254, 0.2636, 0.9087], ["O", 0.6955, 0.5921, 0.6617], ["O", 0.9356, 0.4177, 0.8829], ["O", 0.1226, 0.2396, 0.7903], ["Ti", 0.8969, 0.6382, 0.7662], ["Ti", 0.7257, 0.5927, 0.5276], ["Mg", 0.1111, 0.4193, 0.8858], ["Ti", 0.8553, 0.842, 0.5438], ["O", 0.0542, 0.658, 0.9661], ["Mg", 0.8298, 0.1533, 0.778], ["O", 0.1015, 0.2764, 0.6311], ["O", 0.0633, 0.5284, 0.5738], ["Ti", 0.6163, 0.3681, 0.9063], ["Mg", 0.2893, 0.4476, 0.8064], ["O", 0.3611, 0.2111, 0.8445], ["O", 0.8881, 0.4472, 0.9664], ["O", 0.2919, 0.1595, 0.5816], ["O", 0.1753, 0.852, 0.921], ["Mg", 0.8175, 0.4505, 0.842], ["Mg", 0.1389, 0.6878, 0.9123], ["Mg", 0.5733, 0.3624, 0.5469], ["N", 0.3971, 0.8962, 0.9701], ["O", 0.1906, 0.5233, 0.9246], ["Mg", 0.0827, 0.0894, 0.7677], ["O", 0.0453, 0.1278, 0.4961], ["O", 0.9548, 0.929, 0.6782], ["O", 0.2183, 0.8035, 0.5076], ["O", 0.6218, 0.9263, 0.7545], ["O", 0.8741, 0.717, 0.6399], ["Mg", 0.8651, 0.3494, 0.5195], ["O", 0.0511, 0.6891, 0.7788], ["O", 0.5361, 0.7287, 0.8151], ["O", 0.6295, 0.0806, 0.9702]]}, "definitions": "The barrier for holes is the channel's valence edge less the insulator's, and that for electrons is the insulator's conduction edge less the channel's. By our own rule, the glass's valence edge passes over one filled level for every 20 anions, which in oxides usually puts it 0.2 to 0.7 eV under the highest, and with nitrogen can put it further. Its conduction edge passes over up to as many empty levels that are spread over fewer than ten atoms.", "run_times": ["r²SCAN and HSE06 on the channel's crystal in our DFT code (8 atoms): 28 s on 16 vCPUs (AMD EPYC).", "melt, quench and vibrations of the glass with PET-MAD, 6 runs (118 atoms): 1,181 to 2,520 s each on 4 vCPUs (AMD EPYC, Intel Xeon).", "r²SCAN relaxation of the glass in our DFT code, 6 runs (118 atoms): 210 to 645 s each on 16 vCPUs (AMD EPYC, Intel Xeon).", "levels of the glass in our DFT code, once with HSE06 and twice with dielectric-dependent PBE0, 6 runs (118 atoms): 359 to 879 s each on 16 vCPUs (AMD EPYC, Intel Xeon).", "melt and quench of the insulator on the channel with PET-MAD, 10 runs (271 atoms): 895 to 1,420 s each on 16 vCPUs (AMD EPYC, Intel Xeon).", "r²SCAN relaxation of the stack in our DFT code, 10 runs (271 atoms): 214 to 830 s each on 16 vCPUs (AMD EPYC, Intel Xeon)."]}